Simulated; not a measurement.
{"formula": "Sr2Rh3", "space_group": "Cmce", "property": "relaxed structure and formation energy", "method": {"name": "r²SCAN", "program": "dft", "known_error": "On alloys and other crystals with few anions or none in our tests, it missed measured formation enthalpies by 0.05 eV per atom and volumes by 1.5% on average. Its competing phases and elements may have used any of our builds. Put on one zero, their energies agreed within 0.13 meV per atom in nine of ten, but about one magnetic run in fifty ended in another state."}, "notes": ["A learned potential took the relaxation's first steps, and DFT finished it. No distortion of lower symmetry was looked for, except any that an order of spins or orbitals brings, so the crystal may be unstable against one.", "The hull is built from a list of measured and predicted phases of these elements, in the same method. Most of those were relaxed by a learned potential and then loosely by DFT, which in a few left the potential's cell as it was.", "In our tests the cohesive energies of 22 transition metals missed by 0.4 eV per atom on average, and a compound carries its elements' errors in proportion.", "The states at the Fermi level are averaged over about 0.1 eV.", "A label such as Rh1 counts that element's sites, in the structure's order.", "The formation energy is relative to fcc Sr (ferromagnetic in r²SCAN, unlike the real metal; the moments lower that metal by about 8 meV per Sr atom) and fcc Rh.", "Our list of phases has no other structure of this formula, so none was compared."], "structure": {"cell": {"a": 5.405, "b": 10.492, "c": 7.911}, "sites": [["Sr", "8f", 0, 0.1578, 0.4021], ["Rh", "4a", 0, 0, 0], ["Rh", "8e", 0.25, 0.4156, 0.25]], "relaxed_in": "r²SCAN", "before_relaxation": {"source": "a calculated one from the Open Quantum Materials Database", "space_group": "Cmce", "cell": {"a": 5.43, "b": 10.408, "c": 8.049}, "sites": [["Sr", "8f", 0, 0.1581, 0.4017], ["Rh", "4a", 0, 0, 0], ["Rh", "8e", 0.25, 0.4138, 0.25]]}}, "values": {"formation_energy_eV_per_atom": -0.255, "energy_above_hull_meV_per_atom": 8, "cohesive_energy_eV_per_atom": 4.24, "band_gap_eV": 0.0, "states_at_fermi_level_per_eV_per_atom": 0.66, "unenhanced_sommerfeld_coefficient_mJ_per_K2_per_mol_of_atoms": 1.54, "density_g_per_cm3": 7.16, "volume_Å3_per_atom": 22.43, "magnetic_order": "none", "list_of_orders": [{"order": "parallel spins", "energy_meV_per_magnetic_atom": 0}, {"order": "no moments", "energy_meV_per_magnetic_atom": 1.1}], "dimensions_of_bonding": 3, "is_polar": false, "nearest_neighbours_Å": {"Rh–Rh": 2.55, "Sr–Rh": 3.12}, "neighbours": {"Sr": "10 Rh at 3.12 to 3.67 Å and 5 Sr (2 at 3.62, 1 at 3.66 and 2 at 3.67 Å)", "Rh1": "4 Rh at 2.55 Å and 8 Sr (4 at 3.26, 2 at 3.59 and 2 at 3.67 Å) [icosahedron]", "Rh2": "4 Rh (2 at 2.55 and 2 at 2.70 Å) and 6 Sr (2 at 3.12, 2 at 3.16 and 2 at 3.25 Å)"}, "lowest_mixture_of_other_formulas": [{"formula": "SrRh2", "space_group": "Fd-3m", "share_of_atoms": 0.825, "formation_energy_eV_per_atom": -0.278, "structure_is_from": "the Materials Project"}, {"formula": "Sr5Rh2", "space_group": "C2/c", "share_of_atoms": 0.175, "formation_energy_eV_per_atom": -0.195, "structure_is_from": "Alexandria"}], "energy_above_that_mixture_meV_per_atom": 8}, "notes_on_the_results": {"notes": ["The relaxed crystal is itself among the listed phases, one from OQMD.", "This is the lowest state found from seven collinear starts. The list's distances and energies, per magnetic atom, are from rougher runs with fewer k-points, on the structure relaxed from parallel spins. With the two compared states relaxed and with the full k-points, this state lies 1.8 meV per magnetic atom below parallel spins. The atoms that count as magnetic here are 2/3 of the Rh."]}, "run_times": {"relaxation_and_ground_state": ["The learned potential PET-MAD, first guess at the structure, which DFT may not use (10 atoms): 15 s on 4 vCPUs (AMD EPYC).", "r²SCAN single point, 8 runs (10 atoms): from 13 s (180 k-points, light settings) to 75 s (180 k-points, spin-polarised, light settings) on 4 vCPUs (AMD EPYC), summing to 4.6 min.", "r²SCAN single point, 4 runs (spin-polarised): from 16 s (10 atoms, 400 k-points) to 30 s (20 atoms, 90 k-points, light settings) on 16 vCPUs (AMD EPYC), summing to 85 s.", "r²SCAN relaxation, 3 runs (10 atoms): from 13 s (192 k-points, 6 steps) to 24 s (192 k-points, spin-polarised, 5 steps) on 16 vCPUs (AMD EPYC), summing to 52 s.", "r²SCAN single point with band energies (10 atoms, 240 k-points, bands at 188 k-points): 18 s on 16 vCPUs (AMD EPYC).", "Together these used 61 vCPU-minutes."]}}